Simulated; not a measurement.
{"formula": "MgCdTe2", "space_group": "P3m1", "property": "surface energy and band edges", "of": {"face": "(0 1 -1 1)", "terminations": ["Mg, with Te at 0.76 Å beneath it as cut", "Cd, with Te at 1.63 Å beneath it as cut"]}, "method": {"name": "r²SCAN+rVV10 on a slab", "program": "dft"}, "notes": ["The cut breaks 5.2 Cd–Te (2.82 to 2.83 Å) and 2.6 Mg–Te (2.79 Å) bonds per nm², for the two new faces together.", "The slab's two sides differ, so its energy and stress are their means, and any pair of numbers is in the order of the terminations.", "The slab is bare and stoichiometric. A learned potential (PET-OMat) chose its cut.", "The values leave out spin–orbit coupling.", "The remaining notes are on the crystal's structure and ground state.", "The gap in r²SCAN+rVV10 is typically 20 to 30% too narrow, by our tests.", "With spin–orbit coupling a gap in r²SCAN+rVV10 is usually too narrow, so it needn't be nearer the real one than the gap without."], "caution": "Some of these results are doubtful; see the notes after them.", "values": {"mean_surface_energy_J_per_m2": null, "ionisation_energy_eV": null, "electron_affinity_eV": null}, "structure": {"cell": {"a": 4.584, "c": 7.483}, "sites": [["Mg", "1a", 0, 0, 0], ["Cd", "1b", "1/3", "2/3", 0.4951], ["Te", "1a", 0, 0, 0.6266], ["Te", "1b", "1/3", "2/3", 0.1175]], "relaxed_in": "r²SCAN+rVV10", "starting_structure": "a calculated one from the Alexandria database", "slab": {"atoms": 24, "thickness_A": 21.0, "surface_cell": {"a": 4.58, "b": 8.78, "gamma": 105.1}}}, "ground_state": {"method": "r²SCAN+rVV10", "program": "dft", "energy_above_hull_meV_per_atom": 4, "magnetic_order": "none"}, "notes_on_the_results": {"notes": ["As cut, the slab has an electric field inside, from a polar cut or from charge that passes between its sides, and it wasn't relaxed. Another termination of this face needn't have one. Such a field tilts a slab's levels, and makes its energy depend on its thickness. So its figures are unreliable, and none is given as a value."], "on_the_method": {"known_error": "None applies, since it gives no value."}}, "run_times": {"this_property": ["The learned potential PET-OMat, first guess at the structure, which DFT may not use (4 atoms): 10 s on 4 vCPUs (AMD EPYC).", "The learned potential PET-OMat, screening and relaxations of candidate slabs, 4 runs (at most 128 atoms): from 30 s (1 face) to 2.2 min (12 faces) on 16 vCPUs, summing to 4.1 min.", "r²SCAN+rVV10 relaxation in a fixed cell, 4 runs (cell with vacuum): from 19 s (16 atoms, 12 k-points, 5 steps) to 58 s (40 atoms, 9 k-points, 4 steps) on 16 vCPUs (AMD EPYC), summing to 2.6 min.", "r²SCAN+rVV10 single point, 11 runs: from 19 s (24 atoms, 15 k-points, cell with vacuum) to 3.5 min (48 atoms, 42 k-points, cell with vacuum) on 16 vCPUs (AMD EPYC), summing to 13 min.", "r²SCAN+rVV10 single point, 10 runs: from 9 s (4 atoms, 105 k-points) to 1.9 min (4 atoms, 1,596 k-points) on 4 vCPUs (AMD EPYC), summing to 6.3 min.", "r²SCAN+rVV10 single point with band energies, 2 runs (cell with vacuum): 47 s (24 atoms, 15 k-points, bands at 22 k-points) and 1.7 min (40 atoms, 9 k-points, bands at 20 k-points) on 16 vCPUs (AMD EPYC).", "r²SCAN+rVV10 single point with band energies (4 atoms, 75 k-points, bands at 1 k-point): 6 s on 4 vCPUs (AMD EPYC).", "HSE06 single point with band energies (4 atoms, 75 k-points, bands at 1 k-point): 14 s on 16 vCPUs (AMD EPYC).", "HSE06 single point, 2 runs (cell with vacuum): 3.5 min (16 atoms, 6 k-points) and 14 min (28 atoms, 4 k-points) on 16 vCPUs (AMD EPYC).", "Together these used 11 vCPU-hours.", "These runs were for 5 cuts of its faces together."]}}